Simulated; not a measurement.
{"formula": "AgGaS2", "space_group": "I-42d", "property": "an insulator's optical gap, which is its quasiparticle gap less the exciton's binding", "method": {"name": "G₀W₀ with the Wannier–Mott model, starting from the crystal as relaxed in r²SCAN", "program": "dft", "as_run": ["Optical gap by G₀W₀, with the Wannier–Mott model in place of the Bethe–Salpeter equation, in the DFT code, from r²SCAN's states on its structure from r²SCAN. Spin–orbit coupling, phonons and the ions' screening are left out."], "by_quantity": ["optical gap: G₀W₀ and the Wannier–Mott model, for the lowest exciton, which may be dark or indirect; with the binding by the Wannier–Mott model"], "in_general": "The lowest singlet exciton's binding energy is taken off G₀W₀'s gap from r²SCAN. Spin–orbit coupling, phonons and the ions' screening are left out. The result missed 45 measured optical gaps above 3 eV by 0.4 eV on average, against HSE06's 0.8. It averaged 0.3 eV too low above 5 eV. Those tests extrapolated the basis, where this calculation takes the DFT code's correction for it, and their errors needn't hold where compact d or f levels form a band edge. The DFT code calculates the quasiparticle levels and solves the equation. Our own scripts extrapolate both in k-points, apply the DFT code's correction for the incomplete basis, subtract the binding from the gap, and use the Wannier–Mott formula for an exciton that is too wide.", "caveats": ["No parameter was fitted to measurement, but r²SCAN is G₀W₀'s usual start here because it came nearest to measured gaps in tests, which may have included this crystal."]}, "notes": ["Optical gap by G₀W₀, with the Wannier–Mott model in place of the Bethe–Salpeter equation, in the DFT code, from r²SCAN's states on its structure from r²SCAN. Spin–orbit coupling, phonons and the ions' screening are left out."], "caution": "Some of these results are doubtful; see the notes after them.", "structure": {"cell": {"a": 5.758, "c": 10.384}, "sites": [["Ag", "4a", 0, 0, 0], ["Ga", "4b", 0, 0, 0.5], ["S", "8d", 0.2894, 0.25, 0.125]], "relaxed_in": "r²SCAN", "starting_structure": "a measured one from the Crystallography Open Database"}, "values": {"optical_gap_by_G₀W₀_and_the_Wannier–Mott_model_in_eV": "2.54 (with the binding by the Wannier–Mott model)", "energy_of_the_lowest_direct_exciton_by_G₀W₀_and_the_Wannier–Mott_model_in_eV": 2.54, "excess_of_the_least_direct_gap_over_the_band_gap_by_G₀W₀_before_the_exciton_in_eV": 0, "binding_energy_of_the_exciton_that_the_optical_gap_counts_in_eV": "0.05 (by the Wannier–Mott model)", "band_gap_by_G₀W₀_before_the_exciton_in_eV": 2.59, "is_found_to_have_a_dark_or_weak_lowest_exciton_with_no_bright_line_within_0.4_eV_(counted_as_no_if_its_brightness_isn't_calculated)": false}, "notes_on_the_results": {"notes": ["Band gap by G₀W₀: 2.59 eV, direct, at Γ.", "The bands' curvature at r²SCAN's least direct gap suggests an exciton with a radius of 25 Å, too wide for the equation's k-meshes, so the equation wasn't tried. The Wannier–Mott model stands in, with r²SCAN's masses and an electronic permittivity of 6.25 by perturbation theory. It gives a binding energy of 0.05 eV. The exciton's brightness isn't calculated.", "Optical gap: 2.54 eV, with a numerical error of about 0.26 eV. That error's share from the basis isn't measured for this crystal, but is taken as 40% of G₀W₀'s correction for it, and at least 0.25 eV.", "The compact d levels of Ag converge very slowly with the basis in GW, so where they form a band edge, the gap rests on the DFT code's correction for that basis, and may be off by a few tenths of an eV."], "on_the_method": {"caveats": ["The bands' curvature at r²SCAN's least direct gap suggests an exciton with a radius of 25 Å, too wide for the equation's k-meshes, so the equation wasn't tried. The Wannier–Mott model stands in, with r²SCAN's masses and an electronic permittivity of 6.25 by perturbation theory. It gives a binding energy of 0.05 eV.", "The compact d levels of Ag converge very slowly with the basis in GW, so where they form a band edge, the gap rests on the DFT code's correction for that basis, and may be off by a few tenths of an eV."], "uncertainty_of_the_calculation": {"optical gap": "0.26 eV"}}}, "run_times": {"this_calculation": ["G₀W₀@r²SCAN quasiparticle energies with their ground state, 2 runs (8 atoms, 435 bands, 100 eV screening cutoff): 2.2 min (16 k-points) and 13 min (32 k-points) on 4 vCPUs (Intel Xeon).", "G₀W₀@r²SCAN quasiparticle energies without the basis correction, with their ground state (8 atoms, 32 k-points, 435 bands, 100 eV screening cutoff): 31 s on 4 vCPUs (Intel Xeon).", "G₀W₀@r²SCAN quasiparticle energies with the basis correction, with their ground state (8 atoms, 32 k-points, 270 bands, 101 eV screening cutoff): 29 s on 4 vCPUs (Intel Xeon).", "r²SCAN single point with band energies, 2 runs (8 atoms): 11 s (75 k-points, bands at 5 k-points) and 47 s (245 k-points, bands at 53 k-points) on 4 vCPUs (Intel Xeon).", "r²SCAN DFPT permittivity and Born charges with their ground state (8 atoms, 147 k-points, 960-point k-mesh for the field's response in a reduced basis, 2,400-point k-mesh for the sum of the electric susceptibility): 5.1 min on 16 vCPUs (Intel Xeon).", "Together these used 2.5 vCPU-hours."]}}